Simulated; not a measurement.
{"formula": "C11H10Cu2I2N2S", "space_group": "P-1", "property": "point defect", "of": {"defect": "Si on N's site", "site": ["N", "2i", 0.1274, 0.4238, 0.3769]}, "method": {"name": "HSE06 supercell at one k-point, with the atoms held where r²SCAN+rVV10 left them after a search in PBEsol, and corrected for its size", "program": "VASP 6.6.1, with our DFT code for the band gap and the permittivities, and pydefect 0.10.1 for the correction"}, "notes": ["Only the nearest neighbours are listed, so longer bonds may be left out.", "The remaining notes are on the crystal's structure and ground state.", "r²SCAN binds monovalent Cu in halides too weakly against divalent Cu and the metal, by 0.3 to 0.5 eV for each Cu atom in our tests against measurement. So it makes the real CuCl, CuBr and CuI unstable, and halides with less Cu too stable.", "r²SCAN+rVV10 puts Cu's and Ag's filled d levels too high, so such a compound's gap is typically 0.6 to 1.1 eV too narrow, and can close."], "caution": "Some of these results are doubtful; see the notes after them.", "values": {"host_band_gap_eV": 2.78, "stable_charges": [0, -1], "transition_levels": [{"charges": "0/-1", "above_valence_band_eV": null, "below_conduction_band_eV": null}]}, "structure": {"cell": {"a": 7.62, "b": 8.358, "c": 11.757, "alpha": 93.45, "beta": 91.34, "gamma": 109.84}, "sites": [["N", "2i", 0.1274, 0.4238, 0.3769], ["N", "2i", 0.2003, 0.22, 0.1219], ["H", "2i", 0.0173, 0.297, 0.0259], ["H", "2i", 0.0209, 0.1927, 0.4487], ["H", "2i", 0.0929, 0.888, 0.2863], ["H", "2i", 0.1167, 0.3822, 0.7706], ["H", "2i", 0.2057, 0.6509, 0.2997], ["H", "2i", 0.2273, 0.1561, 0.7989], ["H", "2i", 0.2631, 0.9471, 0.9321], ["H", "2i", 0.3068, 0.856, 0.6078], ["H", "2i", 0.4131, 0.0735, 0.3179], ["H", "2i", 0.4937, 0.0875, 0.1757], ["Cu", "2i", 0.3916, 0.4476, 0.4122], ["Cu", "2i", 0.4302, 0.4095, 0.0804], ["C", "2i", 0.0155, 0.715, 0.5991], ["C", "2i", 0.0283, 0.2005, 0.0805], ["C", "2i", 0.0704, 0.9719, 0.2251], ["C", "2i", 0.0872, 0.541, 0.3181], ["C", "2i", 0.092, 0.4769, 0.7199], ["C", "2i", 0.1064, 0.0512, 0.8212], ["C", "2i", 0.1275, 0.9344, 0.8945], ["C", "2i", 0.1994, 0.7423, 0.6319], ["C", "2i", 0.2212, 0.1073, 0.1936], ["C", "2i", 0.239, 0.6212, 0.6943], ["C", "2i", 0.4156, 0.1348, 0.2383], ["S", "2i", 0.4671, 0.6352, 0.7374], ["I", "2i", 0.3738, 0.6939, 0.0658], ["I", "2i", 0.3974, 0.2275, 0.563]], "relaxed_in": "r²SCAN+rVV10", "starting_structure": "a measured one from the Crystallography Open Database"}, "ground_state": {"method": "r²SCAN+rVV10", "program": "our DFT code", "energy_above_hull_meV_per_atom": 224, "magnetic_order": "none"}, "notes_on_the_results": {"notes": ["Charges from +1 to −1 were calculated, in a supercell of 112 atoms whose images lie 9.2 Å apart. There, at one mean-value k-point, away from Γ, VASP relaxed nine defect structures with PBEsol, and then, with r²SCAN+rVV10, the best at each charge that the defect held. A relaxation stops, often at its first step in the second functional, once it is predicted to gain under 4 meV more in the first or 8 meV in the second, and that gain is counted. One that runs out of steps may have up to 50 meV left. The size correction (after Kumagai and Oba) uses a static permittivity of 3.7 to 5.1 by axis. Of two sites it is on the one that is lowest at a charge of −1, by 0.47 eV in PBEsol. Its other charges were started only there, and on another site its levels may differ.", "VASP then ran HSE06 on three of the defect's structures and on the perfect cell, with the atoms held. Those are the states that were stable in r²SCAN or might become so, and the hybrid hasn't tested any other charge. The valence-band top is the perfect cell's highest level, moved by r²SCAN's step from its k-point to the true top, and the gap of 2.8 eV is HSE06's by our DFT code. These values leave out spin–orbit coupling, which narrows the ground state's gap by 0.04 eV.", "A carrier that is widely spread in r²SCAN isn't shown to be localised in the hybrid. In so small a cell its exchange with itself and the size correction then make its level too deep, so that isn't settled. In our tests such acceptors came out 0.15 to 0.35 eV deeper than measured.", "As the Fermi level rises through the gap, the defect's charge goes from 0 to −1. (0/−1) isn't settled, and came out 1.09 eV above the valence-band top and 1.69 eV below the conduction-band bottom. No positive state was found to be stable in the gap (though the crossing (+1/0) lies only 0.10 eV inside the valence band).", "Counting from the valence-band top, the study from r²SCAN+rVV10's energies, in the same gap, has (0/−1) at 0.57 eV.", "At a charge of −1, it has 2 C at 1.79 Å and 1 Cu at 2.19 Å, where N had 2 C at 1.34 Å and 1 Cu at 1.99 Å, and 3 H atoms have moved 0.6 to 0.8 Å away from the defect's site. At a charge of 0, with one unpaired electron and 74% of the atoms' spin on three C, one Si, two Cu and one S, it has 2 C at 1.81 Å and 1 Cu at 2.19 Å, where N had 2 C at 1.34 Å and 1 Cu at 1.99 Å, and 2 H atoms have moved 0.7 Å away from the defect's site.", "At a charge of +1, HSE06 leaves a force of 0.7 eV/Å, net of any in the perfect cell, on an atom of a localised state that misses being stable by 0.10 eV, so that state might gain up to some tenths of an eV by relaxing.", "HSE06 often makes so wide a gap too narrow, by a few tenths of an eV or, in the widest, by over 2 eV, so levels may lie further from one edge or both than is given, and one just inside the true gap may be missed."], "on_the_method": {"known_error": "Only two deep acceptors' levels were checked, which were 0.06 and 0.13 eV deeper than measured."}}, "run_times": {"this_property": ["Our DFT code, r²SCAN single point, 2 runs (56 atoms): 11 s (18 k-points) and 24 s (60 k-points) on 16 vCPUs (AMD EPYC).", "Our DFT code, r²SCAN single point with band energies, 3 runs (56 atoms): from 30 s (18 k-points, bands at 64 k-points) to 48 s (32 k-points, bands at 4 k-points) on 16 vCPUs, summing to 1.8 min.", "Our DFT code, HSE06 single point with band energies (56 atoms, 18 k-points, bands at 3 k-points): 7.6 min on 32 vCPUs (Intel Xeon).", "Our DFT code, r²SCAN DFPT Γ-point phonons, permittivity and Born charges with their ground state (56 atoms, 24 k-points, further k-points of its own for the field's response): 13 min on 16 vCPUs (Intel Xeon).", "pydefect, finite-size charge corrections, 10 runs: 2 to 4 s each on 4 vCPUs, summing to 27 s.", "Its runs, timed or not, include those on the perfect crystal, and the semilocal search for the defect's structures."]}}